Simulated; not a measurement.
{"formula": "Cs2MoI2Cl4", "space_group": "I4/mmm", "property": "relaxed structure and formation energy", "method": {"name": "r²SCAN+U+rVV10 (U = 2.7 eV on Mo)", "program": "dft", "known_error": "On oxides and halides with a U in our tests, it missed measured formation enthalpies by 0.03 eV per atom and volumes by 2% on average. Its competing phases and elements may have used any of our builds. Put on one zero, their energies agreed within 0.13 meV per atom in nine of ten, but about one magnetic run in fifty ended in another state."}, "notes": ["A learned potential took the relaxation's first steps, and DFT finished it. No distortion of lower symmetry was looked for, except any that an order of spins or orbitals brings, so the crystal may be unstable against one.", "The values with spin–orbit coupling rest on a further run, with no atom moved and the spins started along c. All the others leave it out.", "The hull is built from a list of measured and predicted phases of these elements, in the same method. Most of those were relaxed by a learned potential and then loosely by DFT, which in a few left the potential's cell as it was.", "The energies of the metals with a U, and of O₂, F₂ and Cl₂, each have a shift that is fitted to measured formation enthalpies.", "The formation energy is relative to bcc Cs, Mo's fitted energy, solid I₂ and Cl₂'s fitted energy.", "Our list of phases has no other structure of this formula, so none was compared.", "Its gap is called direct or indirect in the zone of the magnetic cell, which is twice as large as the crystal's primitive cell and folds its bands.", "r²SCAN+U+rVV10 can choose the wrong magnetic order, or give one to a crystal that really has none."], "caution": "Some of these results are doubtful; see the notes after them.", "structure": {"cell": {"a": 7.745, "c": 10.242}, "sites": [["Cs", "4d", 0, 0.5, 0.25], ["Mo", "2a", 0, 0, 0], ["I", "4e", 0, 0, 0.2742], ["Cl", "8h", 0.218, 0.218, 0]], "relaxed_in": "r²SCAN+U+rVV10 (U = 2.7 eV on Mo)", "before_relaxation": {"source": "a calculated one from the Alexandria database", "space_group": "I4/mmm", "cell": {"a": 7.995, "c": 10.591}, "sites": [["Cs", "4d", 0, 0.5, 0.25], ["Mo", "2a", 0, 0, 0], ["I", "4e", 0, 0, 0.2639], ["Cl", "8h", 0.2124, 0.2124, 0]]}}, "values": {"formation_energy_eV_per_atom": -1.488, "energy_above_hull_meV_per_atom": 78, "band_gap_eV": 0.87, "gap_is_direct": true, "least_direct_gap_eV": 0.87, "density_g_per_cm3": 4.09, "volume_Å3_per_atom": 34.13, "magnetic_order": "antiferromagnetic", "kind_of_order_is_decided_in_this_method": true, "net_moment_μB_per_formula_unit": 0.0, "formation_energy_with_spin_orbit_eV_per_atom": -1.483, "band_gap_with_spin_orbit_eV": 0.63, "dimensions_of_bonding": 3, "is_polar": false, "nearest_neighbours_Å": {"Mo–Cl": 2.39, "Mo–I": 2.81, "Cs–Cl": 3.77}, "neighbours": {"Cs": "8 Cl at 3.77 Å and 4 I at 3.88 Å [CsCl₈I₄ cuboctahedron]", "Mo": "4 Cl at 2.39 Å and 2 I at 2.81 Å [MoCl₄I₂ octahedron]", "I": "1 Mo at 2.81 Å and 4 Cs at 3.88 Å", "Cl": "1 Mo at 2.39 Å and 4 Cs at 3.77 Å"}, "lowest_mixture_of_other_formulas": [{"formula": "Cs3Mo2Cl9", "space_group": "P6_3/mmc", "share_of_atoms": 0.691, "formation_energy_eV_per_atom": -1.822, "structure_is_from": "the Materials Project"}, {"formula": "CsI3", "space_group": "Pnma", "share_of_atoms": 0.222, "formation_energy_eV_per_atom": -0.954, "structure_is_from": "the Materials Project"}, {"formula": "Cs3Mo2I9", "space_group": "P6_3/mmc", "share_of_atoms": 0.086, "formation_energy_eV_per_atom": -1.085, "structure_is_from": "the Materials Project"}], "energy_above_that_mixture_meV_per_atom": 78}, "notes_on_the_results": {"notes": ["Occupations of the d shells' natural orbitals, out of 1 for each spin, with U = 2.7 eV on Mo: Mo, majority 0.99 × 2, 0.49, 0.46, 0.27 and minority 0.43, 0.38, 0.19, 0.14 × 2.", "The electrons with a U may settle in several states, and this is the lowest that a search found in this cell.", "The gap in r²SCAN+U+rVV10 may be too narrow, but a U on Mo or W can also open a gap in a crystal that is really a metal."]}, "run_times": {"relaxation_and_ground_state": ["The learned potential PET-MAD, first guess at the structure, which DFT may not use (9 atoms): 9 s on 4 vCPUs (AMD EPYC).", "r²SCAN+U+rVV10 single point, 9 runs (spin-polarised): from 7 s (9 atoms, 3×3×3 k-mesh) to 19 s (18 atoms, 32 k-points, light settings) on 4 vCPUs (Intel Xeon), summing to 1.9 min.", "r²SCAN+U+rVV10 single point, 2 runs (18 atoms, spin-polarised): 6 s (32 k-points, light settings) and 26 s (64 k-points) on 16 vCPUs.", "r²SCAN+U+rVV10 search for the lowest filling of the orbitals, 2 runs (spin-polarised, light settings): 24 s (18 atoms, 4 k-points) and 2.8 min (9 atoms, 2×2×2 k-mesh) on 4 vCPUs (Intel Xeon).", "r²SCAN+U+rVV10 relaxation (9 atoms, 75 k-points, spin-polarised, 5 steps): 9 s on 16 vCPUs (Intel Xeon).", "r²SCAN+U+rVV10 single point (9 atoms, 75 k-points, light settings): 12 s on 4 vCPUs (Intel Xeon).", "r²SCAN+U+rVV10 single point with band energies, 3 runs (18 atoms, spin-polarised): from 9 s (36 k-points, bands at 9 k-points) to 40 s (64 k-points, bands at 42 k-points) on 16 vCPUs, summing to 83 s.", "r²SCAN+U+rVV10+SOC single point with band energies, 2 runs (18 atoms, 36 k-points): 22 s (bands at 9 k-points) and 46 s (with a search for the band edges over many further k-points) on 16 vCPUs.", "Together these used 73 vCPU-minutes."]}}